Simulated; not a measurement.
{"formula": "Ti2Ni3Pd3", "space_group": "Pmmm", "property": "electric field gradients and quadrupole couplings", "method": {"name": "r²SCAN", "program": "our DFT code", "known_error": "In our tests on 74 crystals, 83 quadrupole couplings of various elements lay typically 10% from the measured ones, and within 25% four times in five, though small ones can be far off."}, "notes": ["The gradients are for atoms at rest. Vzz is the tensor's principal value of largest size. A coupling is the size of eQVzz/h, for the isotope's tabulated quadrupole moment Q (Stone, IAEA, INDC(NDS)-0833, 2021). A site's number counts its element's sites in the structure's order."], "caution": "Some of these results are doubtful; see the notes after them.", "values": {"sites": {"Ti": {"Vzz_1e21_V_per_m2": -0.08, "asymmetry": 0.15, "Vzz_axis": "along c", "isotope": "49Ti", "quadrupole_coupling_size_MHz": 0.488, "highest_NQR_line_MHz": 0.104}, "Ni1": {"Vzz_1e21_V_per_m2": -3.52, "asymmetry": 0.07, "isotope": "61Ni", "quadrupole_coupling_size_MHz": 13.8, "highest_NQR_line_MHz": 6.91}, "Ni2": {"Vzz_1e21_V_per_m2": -3.94, "asymmetry": 0.33, "isotope": "61Ni", "quadrupole_coupling_size_MHz": 15.4, "highest_NQR_line_MHz": 7.85}, "Pd1": {"Vzz_1e21_V_per_m2": -7.97, "asymmetry": 0.62, "isotope": "105Pd", "quadrupole_coupling_size_MHz": 127, "highest_NQR_line_MHz": 35.8}, "Pd2": {"Vzz_1e21_V_per_m2": -7.09, "asymmetry": 0.2, "isotope": "105Pd", "quadrupole_coupling_size_MHz": 113, "highest_NQR_line_MHz": 33.7}, "Pd3": {"Vzz_1e21_V_per_m2": -8.07, "asymmetry": 0.5, "isotope": "105Pd", "quadrupole_coupling_size_MHz": 129, "highest_NQR_line_MHz": 36.9}}}, "structure": {"cell": {"a": 3.747, "b": 3.77, "c": 7.439}, "sites": [["Ti", "2q", 0, 0, 0.2432], ["Ni", "1b", 0.5, 0, 0], ["Ni", "2t", 0.5, 0.5, 0.2437], ["Pd", "1d", 0.5, 0, 0.5], ["Pd", "1e", 0, 0.5, 0], ["Pd", "1g", 0, 0.5, 0.5]], "relaxed_in": "r²SCAN", "starting_structure": "a calculated one from the Alexandria database"}, "ground_state": {"method": "r²SCAN", "program": "our DFT code", "energy_above_hull_meV_per_atom": 61, "magnetic_order": "none"}, "notes_on_the_results": {"notes": ["At Ti, a coarser mesh of k-points changes the gradient by 13%.", "The gradient at Pd1, Pd2 and Pd3 is what is left of large parts that cancel. In our repeats of gradients over 0.3 × 10²¹ V/m² that passed our other checks, our DFT code's and VASP's sizes differed by over a quarter at 3 of 36 sites of Pd and 12 of 55 of Pt.", "The gradient at Ni1 and Ni2 is less sure than the known error says. In our repeats of gradients over 0.3 × 10²¹ V/m² that passed our other checks, our DFT code's and VASP's sizes differed by over a quarter at 17 of 48 sites of Ni and 12 of 44 of Ir, against 4% of all others.", "At Ni1, Ni2, Pd1, Pd2 and Pd3, a coarser mesh of k-points may change the gradient by up to a quarter, or by 0.04 × 10²¹ V/m² where it is small."]}, "run_times": {"this_property": ["Our DFT code, r²SCAN single point with electric field gradients, 2 runs (8 atoms): 20 s (1,764 k-points) and 37 s (3,840 k-points) on 16 vCPUs (AMD EPYC)."]}}